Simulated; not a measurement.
{"formula": "EuNi9In2", "space_group": "P4/mbm", "property": "relaxed structure and formation energy", "method": {"name": "r²SCAN", "program": "dft", "known_error": "On magnetic metals in our tests, it missed measured formation enthalpies by 0.08 eV per atom and volumes by 2% on average. Its competing phases and elements may have used any of our builds. Put on one zero, their energies agreed within 0.13 meV per atom in nine of ten, but about one magnetic run in fifty ended in another state."}, "notes": ["A learned potential took the relaxation's first steps, and DFT finished it. No distortion of lower symmetry was looked for, except any that an order of spins or orbitals brings, so the crystal may be unstable against one.", "The hull is built from a list of measured and predicted phases of these elements, in the same method. Most of those were relaxed by a learned potential and then loosely by DFT, which in a few left the potential's cell as it was.", "In our tests the cohesive energies of 22 transition metals missed by 0.4 eV per atom on average, and a compound carries its elements' errors in proportion.", "The states at the Fermi level are averaged over about 0.1 eV.", "A label such as Ni1 counts that element's sites, in the structure's order.", "Our list of phases has no other structure of this formula, so none was compared.", "r²SCAN puts Eu's filled 4f levels too high, which narrows the gap of a compound of divalent Eu or closes it, and its volume can be 5% too small. It also binds trivalent Eu too weakly, by about 0.6 eV for each Eu atom beyond its usual error, in our test against measurement.", "r²SCAN can give a metal moments that are too large, or that the real one lacks, and can choose the wrong order."], "caution": "Some of these results are doubtful; see the notes after them.", "structure": {"cell": {"a": 8.18, "c": 4.884}, "sites": [["Eu", "2a", 0, 0, 0], ["Ni", "2c", 0, 0.5, 0.5], ["Ni", "8j", 0.0663, 0.2091, 0.5], ["Ni", "8k", 0.1754, 0.6754, 0.2534], ["In", "4g", 0.3751, 0.8751, 0]], "relaxed_in": "r²SCAN", "before_relaxation": {"source": "a calculated one from the Materials Project", "space_group": "P4/mbm", "cell": {"a": 8.318, "c": 4.882}, "sites": [["Eu", "2a", 0, 0, 0], ["Ni", "2c", 0, 0.5, 0.5], ["Ni", "8j", 0.0651, 0.2099, 0.5], ["Ni", "8k", 0.1764, 0.6764, 0.2501], ["In", "4g", 0.3754, 0.8754, 0]]}}, "values": {"formation_energy_eV_per_atom": -0.149, "energy_above_hull_meV_per_atom": 13, "cohesive_energy_eV_per_atom": 4.22, "band_gap_eV": 0.0, "states_at_fermi_level_per_eV_per_atom": 0.81, "unenhanced_sommerfeld_coefficient_mJ_per_K2_per_mol_of_atoms": 1.91, "density_g_per_cm3": 9.24, "volume_Å3_per_atom": 13.62, "magnetic_order": "antiferromagnetic", "kind_of_order_is_decided_in_this_method": false, "net_moment_μB_per_formula_unit": 0.0, "dimensions_of_bonding": 3, "is_polar": false, "nearest_neighbours_Å": {"Ni–Ni": 2.36, "Ni–In": 2.62, "Eu–Ni": 3.03}, "neighbours": {"Eu": "16 Ni (8 at 3.03 and 8 at 3.26 Å) and 4 In at 3.23 Å", "Ni1": "8 Ni (4 at 2.36 and 4 at 2.44 Å) and 4 In at 2.84 Å [icosahedron]", "Ni2": "8 Ni at 2.44 to 2.60 Å, 2 In at 2.83 Å and 2 Eu at 3.03 Å [distorted icosahedron]", "Ni3": "7 Ni at 2.36 to 2.50 Å, 3 In (1 at 2.62 and 2 at 2.78 Å) and 2 Eu at 3.26 Å [icosahedron]", "In": "12 Ni at 2.62 to 2.84 Å, 1 In at 2.89 Å and 2 Eu at 3.23 Å"}, "lowest_mixture_of_other_formulas": [{"formula": "Ni", "share_of_atoms": 0.75}, {"formula": "EuIn2", "space_group": "P6_3/mmc", "share_of_atoms": 0.25, "formation_energy_eV_per_atom": -0.647, "structure_is_from": "the Materials Project"}], "energy_above_that_mixture_meV_per_atom": 13}, "notes_on_the_results": {"notes": ["The formation energy is relative to distorted bcc Eu (antiferromagnetic in r²SCAN), ferromagnetic fcc Ni and tetragonal In.", "The relaxed crystal is itself among the listed phases, one from the Materials Project, and the Materials Project or the COD lists a sample in its space group.", "The magnetic order is undecided, since the lowest states are too close to rank with confidence.", "In its magnetic order, a distortion shifts atoms by up to 0.02 Å, which is averaged out in the structure that is given."]}, "run_times": {"relaxation_and_ground_state": ["r²SCAN single point (24 atoms, 45 k-points, spin-polarised): 31 s on 4 vCPUs (AMD EPYC).", "r²SCAN single point, 72 runs (spin-polarised): from 13 s (24 atoms, 128 k-points, light settings) to 2.2 min (48 atoms, 150 k-points) on 16 vCPUs, summing to 48 min.", "r²SCAN relaxation, 3 runs (spin-polarised, 5 steps): from 27 s (24 atoms, 128 k-points) to 2.1 min (48 atoms, 150 k-points) on 16 vCPUs (AMD EPYC), summing to 3.9 min.", "r²SCAN single point, 14 runs (24 atoms, 128 k-points, spin-polarised, light settings): 7.5 to 15 min each on 32 vCPUs, summing to 2.6 h.", "r²SCAN single point, with its SCF unconverged, 2 runs (24 atoms, 128 k-points, spin-polarised, light settings): 5.2 to 11 min each on 16 vCPUs (AMD EPYC).", "r²SCAN single point with band energies (48 atoms, 150 k-points, bands at 58 k-points, spin-polarised): 3.6 min on 16 vCPUs (AMD EPYC).", "Together these used 102 vCPU-hours."]}}